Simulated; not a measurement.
{"formula": "La3Pd2Zn2Ge4", "space_group": "Immm", "property": "Bader charges", "method": {"name": "r²SCAN, with Bader's analysis of the density", "program": "our DFT code", "known_error": "In our tests on over 100 crystals, our DFT code's and VASP's mean charges of an element differed by 0.01 e in the median, and by about 0.3 e at most, in perchlorates, where our DFT code's match a calculation with all the electrons."}, "notes": ["Sites are numbered by element in the order of the structure's list, and are given only where an element's atoms differ by 0.05 e or more.", "A Bader charge is not an oxidation state: in a salt it's usually smaller, and in an alloy it also counts how the atoms share the space.", "Our own script averages the atoms' charges, and gives any maximum of the density on a bond between two like atoms of a non-metal or metalloid to those atoms.", "Electrons between the atoms, as in an electride, count as an atom's unless the density has a maximum there."], "structure": {"cell": {"a": 4.193, "b": 4.352, "c": 25.848}, "sites": [["La", "2a", 0, 0, 0], ["La", "4j", 0.5, 0, 0.3538], ["Pd", "4j", 0.5, 0, 0.0957], ["Zn", "4i", 0, 0, 0.2501], ["Ge", "4i", 0, 0, 0.4514], ["Ge", "4j", 0.5, 0, 0.1924]], "relaxed_in": "r²SCAN", "starting_structure": "a calculated one from the Open Quantum Materials Database"}, "values": {"mean_charges_e": {"La": 1.58, "Pd": -0.93, "Zn": 0.07, "Ge": -0.76}, "charges_of_unlike_sites_e": {"Ge1": -0.7, "Ge2": -0.82}, "mean_basin_volumes_Å3": {"La": 22.3, "Pd": 23.5, "Zn": 16.0, "Ge": 22.5}}, "ground_state": {"method": "r²SCAN", "program": "our DFT code", "energy_above_hull_meV_per_atom": 5, "magnetic_order": "none"}, "run_times": {"this_property": ["Our DFT code, r²SCAN single point with Bader charges (11 atoms, 400 k-points): 63 s on 4 vCPUs (AMD EPYC)."]}}